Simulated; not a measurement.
{"formula": "TlMgGaF6", "space_group": "Imma", "property": "electric field gradients and quadrupole couplings", "method": {"name": "r²SCAN", "program": "dft", "known_error": "In our tests on 74 crystals, 83 quadrupole couplings of various elements lay typically 10% from the measured ones, and within 25% four times in five, though small ones can be far off."}, "notes": ["The gradients are for atoms at rest. Vzz is the tensor's principal value of largest size. A coupling is the size of eQVzz/h, for the isotope's tabulated quadrupole moment Q (Stone, IAEA, INDC(NDS)-0833, 2021). A site's number counts its element's sites in the structure's order.", "Spin–orbit coupling is left out, which can move the gradients at and beside Tl. In our tests it moved some heavy elements' by next to nothing, and Bi's in Bi₂Se₃ by over half.", "We haven't compared a gradient at Tl with measurement, so the known error doesn't cover it.", "The remaining notes are on the crystal's structure and ground state.", "Without spin–orbit coupling, the gap in r²SCAN of a halide of Tl or Pb is typically about 10% too narrow.", "With spin–orbit coupling a gap in r²SCAN is usually too narrow, so it needn't be nearer the real one than the gap without."], "structure": {"cell": {"a": 7.143, "b": 7.236, "c": 10.182}, "sites": [["Tl", "4e", 0, 0.25, 0.587], ["Mg", "4c", 0.25, 0.25, 0.25], ["Ga", "4a", 0, 0, 0], ["F", "4e", 0, 0.25, 0.3261], ["F", "4e", 0, 0.25, 0.9361], ["F", "16j", 0.1889, 0.0536, 0.1212]], "relaxed_in": "r²SCAN", "starting_structure": "a calculated one from the Alexandria database"}, "values": {"sites": {"Tl": {"Vzz_1e21_V_per_m2": -8.28, "asymmetry": 0.17}, "Mg": {"Vzz_1e21_V_per_m2": -1.01, "asymmetry": 0.18, "isotope": "25Mg", "quadrupole_coupling_size_MHz": 4.86, "highest_NQR_line_MHz": 1.45}, "Ga": {"Vzz_1e21_V_per_m2": 4.37, "asymmetry": 0.21, "Vzz_axis": "towards a neighbouring F", "isotope": "69Ga", "quadrupole_coupling_size_MHz": 18.1, "highest_NQR_line_MHz": 9.1}, "F1": {"Vzz_1e21_V_per_m2": -3.37, "asymmetry": 0.25}, "F2": {"Vzz_1e21_V_per_m2": 11.5, "asymmetry": 0.29}, "F3": {"Vzz_1e21_V_per_m2": 9.0, "asymmetry": 0.3}}}, "ground_state": {"method": "r²SCAN", "program": "dft", "energy_above_hull_meV_per_atom": 0, "magnetic_order": "none"}, "notes_on_the_results": {"notes": ["By Löwdin's projections, Ga's p orbital along the axis of Vzz holds 0.37 electrons, and the two across it 0.38 each on average. These counts move charge from anions to cations, so they compare only between sites with like neighbours, and to about 0.03 electron. In our tests an imbalance of under 0.2 electron followed the gradient poorly."]}, "run_times": {"this_property": ["r²SCAN single point with electric field gradients (18 atoms, 144 k-points): 15 s on 4 vCPUs (AMD EPYC).", "r²SCAN single point (18 atoms, 144 k-points): 23 s on 4 vCPUs (AMD EPYC).", "Together these used 2.5 vCPU-minutes."]}}